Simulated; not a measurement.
{"material": "amorphous La₃₂Lu₃₀Al₂₀Hf₁₈ oxide", "nominal_atomic_percent": {"Al": 7.72, "Hf": 6.95, "La": 12.36, "Lu": 11.58, "O": 61.39}, "how_its_cells_were_made": "The learned potential PET-MAD-S 1.6 cooled 6 melts of about 101 atoms (starting temperature 4100 to 4400 K) at 91 to 280 K/ps, with its pressure corrected to DFT's, to 45% of their starting temperature, and then to 300 K in a few ps. VASP, in r²SCAN+rVV10 without spin, then relaxed each glass's atoms and volume at 0 K. Springs kept the hot anions from pairing. So fast a quench leaves more disorder than a real glass has, and the composition may really crystallise or unmix.", "cell": "Number 4 of 6. One cell's values scatter about the glass's.", "atoms_in_the_cell": {"Al": 7, "Hf": 7, "La": 13, "Lu": 12, "O": 62}, "structure": {"method": "A learned potential's quench, last relaxed in r²SCAN+rVV10 by our DFT code.", "cubic_cell_side_angstrom": 11.198, "positions_angstrom": {"Al": [[7.4, 1.16, 8.62], [7.31, 2.89, 3.59], [1.86, 6.58, 10.83], [3.81, 5.49, 1.24], [8.69, 5.73, 2.52], [3.82, 11.08, 2.3], [3.51, 8.25, 1.5]], "Hf": [[8.46, 10.99, 3.06], [5.51, 6.75, 6.79], [8.79, 1.09, 6.09], [1.49, 6.74, 3.61], [8.44, 8.69, 0.25], [4.28, 2.89, 2.09], [1.66, 6.81, 7.12]], "La": [[0.81, 1.14, 3.15], [10.24, 0.67, 9.45], [4.23, 8.42, 9.55], [10.74, 9.36, 5.19], [3.27, 9.14, 5.32], [0.02, 8.83, 8.9], [6.13, 8.34, 2.91], [4.18, 1.17, 8.13], [7.46, 4.22, 7.85], [0.21, 3.84, 8.46], [3.05, 4.11, 5.17], [8.78, 2.85, 0.76], [2.3, 1.18, 10.82]], "Lu": [[10.31, 3.92, 4.54], [6.52, 5.81, 11.04], [9.56, 6.47, 6.32], [6.59, 9.81, 5.95], [5.96, 10.92, 0.08], [3.87, 4.74, 8.82], [4.87, 1.07, 4.85], [0.54, 9.4, 1.2], [1.23, 1.01, 6.47], [0.68, 4.24, 1.43], [7.82, 8.56, 8.52], [9.9, 5.98, 10.51]], "O": [[4.55, 9.65, 1.33], [2.71, 6.51, 5.27], [0.71, 5.2, 10.55], [1.48, 10.77, 4.89], [10.82, 6.41, 8.24], [3.68, 7.28, 7.52], [10.43, 7.95, 0.13], [9.88, 5.21, 1.29], [7.12, 0.53, 5.03], [3.54, 2.83, 9.56], [7.8, 7.02, 1.61], [10.53, 2.84, 2.58], [10.47, 0.16, 7.0], [1.81, 7.37, 9.2], [3.11, 8.08, 3.17], [7.98, 9.35, 4.2], [1.23, 1.55, 8.53], [0.91, 4.82, 3.61], [3.45, 5.81, 10.62], [2.01, 6.09, 1.5], [7.65, 10.95, 7.55], [4.68, 10.71, 6.39], [0.63, 2.61, 5.35], [2.12, 10.87, 1.74], [9.83, 0.41, 4.47], [0.67, 10.57, 10.46], [10.79, 2.58, 10.73], [7.69, 1.55, 2.47], [8.18, 7.15, 10.09], [8.81, 2.1, 7.99], [4.61, 1.07, 1.13], [4.98, 4.79, 6.72], [10.12, 10.68, 1.94], [5.57, 2.84, 3.78], [8.15, 4.5, 10.24], [9.25, 5.87, 4.17], [5.91, 8.59, 7.73], [3.35, 1.44, 3.36], [4.26, 10.78, 9.84], [9.1, 9.76, 9.87], [3.31, 1.95, 6.14], [2.3, 8.28, 0.27], [5.15, 4.26, 0.78], [7.72, 4.25, 2.53], [6.53, 8.96, 10.48], [6.18, 2.21, 7.97], [7.52, 1.01, 10.34], [7.52, 6.45, 7.04], [9.42, 8.56, 7.06], [4.77, 10.44, 3.72], [2.29, 2.79, 1.33], [1.38, 8.89, 6.95], [4.8, 7.0, 1.26], [8.37, 2.84, 5.03], [3.67, 4.67, 2.89], [2.08, 4.8, 7.49], [0.35, 8.31, 3.11], [5.74, 5.88, 9.08], [9.83, 4.39, 6.77], [5.55, 7.93, 5.16], [7.43, 9.97, 1.55], [0.3, 6.96, 5.48]]}}, "density": {"method": "The volume that VASP's r²SCAN+rVV10 gave after the learned potential's quench.", "known_error": "It was 4% from the measured density (root mean square) in 45 oxide glasses and dense films.", "g_per_cm3": 7.49}, "thermal_conductivity": {"method": "Calculated by the harmonic theory of Allen and Feldman, in r²SCAN+rVV10 without spin, by our plane-wave PAW DFT code. That relaxed the cell's atoms again at its volume, to 0.003 eV/Å, and found its force constants by perturbation theory, at 500 eV and Γ. They were interpolated to 4×4×4 wavevectors, with the long-ranged forces of the Born charges. A mode's diffusivity sums its couplings to the others by the heat flux, and we gave that sum's delta function a Gaussian's standard deviation of 1 meV, which is four spacings of the lower half of the modes. The modes have Bose–Einstein statistics, and the structure is frozen at every temperature. Anharmonicity, the long free paths of sound waves, any electrons' heat and a film's interfaces are left out.", "known_error": "It usually reads low, and it failed its check on films. For about 55 bulk oxide glasses at room temperature, it gave a median 0.8 of the measured value, and 0.65 to 1.1 for eight in ten. About a quarter of those were measured as diffusivities, which we multiplied by our own heat capacities. For 19 oxide and nitride films the median was 0.8 too, but that range was 0.5 to 1.6, and it predicted the changes between one laboratory's films no better than assuming none. In–Zn and In–Ga–Zn oxides read 0.45 to 0.75, and no oxide of Hf or Zr could be checked. Other temperatures are nearly unchecked, and the cold values can be much lower still, as Si₃N₄'s was at 100 K.", "at_300_k_w_per_m_k": 0.767, "along_x_y_and_z_at_300_k_w_per_m_k": [0.744, 0.803, 0.754], "by_temperature_w_per_m_k": {"100 K": 0.407, "150 K": 0.546, "200 K": 0.648, "250 K": 0.718, "300 K": 0.767, "400 K": 0.827, "500 K": 0.859, "600 K": 0.878}}, "dielectric_response": {"method": "Perturbation theory in r²SCAN+rVV10 by our DFT code, on a shifted 2×2×2 mesh, with the ions' part from the harmonic modes at Γ. One soft mode can dominate that part in a cell.", "known_error": "These weren't themselves checked against measurements. In 356 oxide cells both constants were a median 2% above those of a method in VASP, whose static constant erred by about 25% against measured oxides. That one was 1.6 to 1.8 times too high for five of nine films with much La or Zr, and only 0.4 to 0.6 of the four highest measured constants, those of Nb₂O₅, SrTa₂O₆, LaLuO₃ and a bismuth borate.", "electronic_dielectric_constant": 4.04, "static_dielectric_constant": 29.8, "mean_born_charges_e": {"Al": 2.81, "Hf": 4.72, "La": 4.12, "Lu": 3.62, "O": -2.41}}, "notes_on_the_results": {"remarks": ["1 of the 6 melts showed Bragg peaks at first, and ended amorphous only when cooled again, faster."]}, "run_times": ["r²SCAN+rVV10 relaxation, perturbation theory with a field and Allen–Feldman sums in our DFT code (101 atoms): 747 s on 16 vCPUs (AMD EPYC)."]}